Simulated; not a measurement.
{"formula": "NdPt2Ge2", "space_group": "P4/nmm", "property": "plasma frequency and Fermi velocity", "method": {"name": "r²SCAN", "program": "Our DFT code and BoltzTraP2 26.3.1", "known_error": "In our tests on 28 metals, its plasma frequencies missed the measured ones by 13% in the median and were mostly too high, most of all in the magnets Fe and FeSn, at 1.7 and 2.6 times the measured."}, "notes": ["BoltzTraP2 interpolated the bands from 276 irreducible k-points. The sums over the Fermi surface are at 300 K, without spin–orbit coupling. The plasma frequency is Drude's, unscreened. All electrons are taken to have one mean free path λ, which isn't calculated. Correlations that make electrons heavier are left out.", "The remaining notes are on the crystal's structure and ground state.", "Nd is calculated as trivalent, with its 4f electrons held in the core, so their moment and levels are left out. Its PAW file is pslibrary's, regenerated with an added f projector that was set by agreement with VASP.", "The ground state's values with spin–orbit coupling are our DFT code's without it, plus the changes that VASP finds in r²SCAN, since our DFT code can't add it with our PAW files that hold 4f electrons in the core."], "structure": {"origin_choice": 2, "cell": {"a": 4.375, "c": 9.92}, "sites": [["Nd", "2c", 0.25, 0.25, 0.2542], ["Pt", "2a", 0.75, 0.25, 0], ["Pt", "2c", 0.25, 0.25, 0.6216], ["Ge", "2b", 0.75, 0.25, 0.5], ["Ge", "2c", 0.25, 0.25, 0.8701]], "relaxed_in": "r²SCAN", "starting_structure": "a calculated one from the Open Quantum Materials Database"}, "values": {"plasma_frequency_eV": 4.71, "rms_fermi_velocity_1e5_m_per_s": 5.74, "resistivity_times_mean_free_path_1e-16_ohm_m2": 13.5, "lowest_plasma_frequency_eV": 2.63, "highest_plasma_frequency_eV": 5.46, "resistivity_times_mean_free_path_along_best_axis_1e-16_ohm_m2": 10.2, "resistivity_times_mean_free_path_along_worst_axis_1e-16_ohm_m2": 37.9}, "ground_state": {"method": "r²SCAN", "program": "our DFT code", "energy_above_hull_meV_per_atom": 11, "magnetic_order_without_4f_moments": "none"}, "notes_on_the_results": {"notes": ["The plasma frequency is 5.46 eV in the ab plane and 2.63 along c, with a root mean square of 4.71. On their own k-mesh, these sums have 0.49 states per eV and atom at the Fermi level.", "The resistivity times λ is 10.2 × 10⁻¹⁶ Ω m² in the ab plane and 37.9 along c, with a harmonic mean of 13.5.", "The remaining notes are on the crystal's structure and ground state.", "The crystal lies 11 meV per atom above another structure of this formula, one built by analogy with a form of LaPt₂Ge₂, in space group P2_1/c."]}, "run_times": {"this_property": ["Our DFT code, r²SCAN single point with band energies (10 atoms, 256 k-points, bands at 50 k-points): 21 s on 4 vCPUs (AMD EPYC).", "Our DFT code, r²SCAN single point with band energies, 4 runs (10 atoms, 256 k-points): from 11 s (bands at 126 k-points) to 17 s (bands at 320 k-points) on 16 vCPUs (AMD EPYC), summing to 59 s.", "BoltzTraP2, band interpolation and Boltzmann transport, 3 runs (10 atoms): from 4 s (6 bands, 50 irreducible k-points) to 5 s (7 bands, 276 irreducible k-points) on 4 vCPUs (Intel Xeon), summing to 14 s.", "Together these used 18 vCPU-minutes."]}}